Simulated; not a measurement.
{"formula": "K2UO3S", "space_group": "Immm", "property": "relaxed structure and formation energy", "method": {"name": "r²SCAN", "program": "dft", "known_error": "On compounds of Pa to Cm in our tests, with or without rVV10, it missed over 50 measured formation enthalpies by 0.07 to 0.08 eV per atom and 147 volumes by 2.2% on average. Its competing phases and elements may have used any of our builds. Put on one zero, their energies agreed within 0.13 meV per atom in nine of ten, but about one magnetic run in fifty ended in another state."}, "notes": ["A learned potential took the relaxation's first steps, and DFT finished it. No distortion of lower symmetry was looked for, except any that an order of spins or orbitals brings, so the crystal may be unstable against one.", "The values with spin–orbit coupling rest on a further run, with no atom moved. All the others leave it out. With Pa to Cm we haven't tested the coupling's effect on the formation energy against measurement, and it can differ much between functionals and between programs.", "The hull is built from a list of measured and predicted phases of these elements, in the same method. Most of those were relaxed by a learned potential and then loosely by DFT, which in a few left the potential's cell as it was.", "In our tests the cohesive energies of Th to Cm missed by up to 1 eV per atom.", "A label such as O1 counts that element's sites, in the structure's order.", "Our list of phases has no other structure of this formula, so none was compared.", "Uranium has no stable isotope, so this crystal is radioactive.", "Where empty 5f levels set the gap, that in r²SCAN can be far narrower than a hybrid functional's, and we haven't tested it against measurement.", "With spin–orbit coupling a gap in r²SCAN is usually too narrow, so it needn't be nearer the real one than the gap without."], "structure": {"cell": {"a": 4.303, "b": 5.443, "c": 13.32}, "sites": [["K", "4i", 0, 0, 0.3397], ["U", "2a", 0, 0, 0], ["O", "2b", 0, 0.5, 0.5], ["O", "4i", 0, 0, 0.1412], ["S", "2d", 0.5, 0, 0.5]], "relaxed_in": "r²SCAN", "before_relaxation": {"source": "a calculated one from the Alexandria database", "space_group": "Immm", "cell": {"a": 4.321, "b": 5.46, "c": 13.466}, "sites": [["K", "4i", 0, 0, 0.3399], ["U", "2a", 0, 0, 0], ["O", "2b", 0, 0.5, 0.5], ["O", "4i", 0, 0, 0.1417], ["S", "2d", 0.5, 0, 0.5]]}}, "values": {"formation_energy_eV_per_atom": -2.498, "energy_above_hull_meV_per_atom": 106, "cohesive_energy_eV_per_atom": 5.16, "band_gap_eV": 2.04, "gap_is_direct": true, "least_direct_gap_eV": 2.04, "density_g_per_cm3": 4.22, "volume_Å3_per_atom": 22.28, "magnetic_order": "none", "formation_energy_with_spin_orbit_eV_per_atom": -2.524, "band_gap_with_spin_orbit_eV": 1.5, "least_direct_gap_with_spin_orbit_eV": 1.74, "dimensions_of_bonding": 3, "is_polar": false, "nearest_neighbours_Å": {"U–O": 1.88, "K–O": 2.64, "U–S": 2.72}, "neighbours": {"K": "7 O (1 at 2.64, 2 at 3.46 and 4 at 3.48 Å) and 2 S at 3.03 Å", "U": "4 O (2 at 1.88 and 2 at 2.15 Å, the nearest two 180° apart) and 2 S at 2.72 Å [UO₄S₂ octahedron, uneven bonds]", "O1": "2 U at 2.15 Å (180° apart)", "O2": "1 U at 1.88 Å and 5 K (1 at 2.64 and 4 at 3.48 Å)", "S": "2 U at 2.72 Å (180° apart) and 4 K at 3.03 Å"}, "lowest_mixture_of_other_formulas": [{"formula": "KUO3", "space_group": "Pm-3m", "share_of_atoms": 0.714, "formation_energy_eV_per_atom": -3.201, "structure_is_from": "the Materials Project"}, {"formula": "K2S2", "space_group": "P-62m", "share_of_atoms": 0.286, "formation_energy_eV_per_atom": -1.112, "structure_is_from": "the Materials Project"}], "energy_above_that_mixture_meV_per_atom": 106}, "notes_on_the_results": {"notes": ["Through its 4 O and 2 S, U shares corners with 4 U (U–O/S–U 180°). That count leaves out K.", "The formation energy is relative to bcc K, α-U, O₂ molecules and orthorhombic S₈.", "No moments survive from a start with parallel spins.", "The band gap is direct, at the zone-boundary point k = (0.5, 0.5, 0). Here k is in the reciprocal axes of the conventional cell."]}, "run_times": {"relaxation_and_ground_state": ["The learned potential PET-OMat, first guess at the structure, which DFT may not use (7 atoms): 10 s on 4 vCPUs (Intel Xeon).", "r²SCAN single point, 3 runs (7 atoms): from 7 s (48 k-points) to 16 s (240 k-points) on 4 vCPUs (Intel Xeon), summing to 38 s.", "r²SCAN relaxation (7 atoms, 72 k-points, 7 steps): 55 s on 4 vCPUs (Intel Xeon).", "r²SCAN single point with band energies, 2 runs (7 atoms, 72 k-points): 10 s (bands at 20 k-points) and 19 s (bands at 80 k-points) on 4 vCPUs (Intel Xeon).", "r²SCAN+SOC single point with band energies (7 atoms, 48 k-points, bands at 9 k-points): 14 s on 4 vCPUs (Intel Xeon).", "r²SCAN+SOC single point with band energies (7 atoms, 48 k-points, with a search for the band edges over many further k-points): 10 s on 16 vCPUs (Intel Xeon).", "Together these used 12 vCPU-minutes."]}}